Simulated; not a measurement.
{"formula": "CdSe", "space_group": "P6_3mc", "property": "the elastic constants, and the bulk, shear and Young's moduli", "method": {"name": "small strains, starting from the crystal as relaxed in revTPSS", "program": "VASP 6.6.1", "run_in": "revTPSS", "as_run": ["VASP strained the relaxed crystal, in revTPSS."], "in_general": "The cell is strained slightly along each independent direction, its atoms are relaxed, and the elastic constants are read from the stresses, in the ground state's own method and magnetic order. The moduli are Hill's means for a dense polycrystal at 0 K. They say how a perfect crystal gives at first, and nothing of when it yields or breaks. Our DFT code, VASP or ABINIT gives the forces and stresses, and our own scripts fit the constants to them. Outside our DFT code they also relax the atoms, and they correct VASP's stress for its cutoff."}, "notes": ["VASP strained the relaxed crystal, in revTPSS."], "values": {"bulk_modulus_in_GPa": 48, "shear_modulus_in_GPa": 13, "Young's_modulus_in_GPa": 37}, "structure": {"cell": {"a": 4.351, "c": 7.07}, "sites": [["Cd", "2b", "1/3", "2/3", 0], ["Se", "2b", "1/3", "2/3", 0.3769]], "relaxed_in": "revTPSS", "starting_structure": "a measured one from the Crystallography Open Database"}, "notes_on_the_results": {"notes": ["Elastic constants in GPa (atoms relaxed under strains of about 1%, x along a and y in the plane of a and b): C₁₁ = 66.7, C₁₂ = 40.9, C₁₃ = 34.9, C₃₃ = 73.2, C₄₄ = 11.8.", "A polycrystal, by Hill's mean: bulk modulus 47.6 GPa, shear modulus 13.5 GPa, Young's modulus 36.9 GPa, Poisson's ratio 0.37."]}, "run_times": {"this_calculation": ["The learned potential PET-OMat, finite-difference Hessian to precondition DFT's relaxation, 5 runs (4 atoms): 8 to 11 s each on 4 vCPUs (Intel Xeon), summing to 47 s.", "VASP, revTPSS relaxation in a fixed cell for the elastic constants, 3 runs (4 atoms, 600 k-points): from 84 s (2 steps) to 2.2 min (3 steps) on 4 vCPUs (Intel Xeon), summing to 5.6 min.", "VASP, revTPSS relaxation in a fixed cell for the elastic constants, 2 runs (4 atoms, 600 k-points, 3 steps): 2.4 to 2.6 min each on 16 vCPUs (Intel Xeon).", "Together these used 1.7 vCPU-hours."]}}